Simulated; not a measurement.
{"formula": "RhIr2Ga8", "space_group": "C2/m", "property": "orbital make-up of the electronic states", "method": {"name": "r²SCAN, with Löwdin's projections of the states", "program": "our DFT code", "known_error": "In our tests on 61 crystals, our DFT code and VASP agreed within 0.05 eV on a centre and 1 point on a share nine times in ten, but another choice of orbitals often changes a share by 10 to 60% of itself, and typically moves a centre by 0.1 eV, or by 0.3 for an early metal's d and 0.7 for a metal's p."}, "notes": ["Our DFT code projects the states on free atoms' orbitals, made orthogonal by Löwdin's method, and our own script averages over energy, so counts and shares are approximate.", "A shell's centre is the mean energy of the middle 80% of its filled states, over all its element's atoms, and its marks are the means around their 10% and 90% points. Its count includes its share of the bonds, so a formally empty shell has one too.", "Energies are from the Fermi level, and states are counted down to −12 eV, or −17 for Ga 4s and Ga 4p. A shell may have gaps between its marks, so its centre is a mean and needn't be a level. Weight in a distant band can pull a mark far out, and the centre too.", "Densities of states are of both spins, and are converged to about 5%, except beside narrow peaks and in dips. Those at the Fermi level are averaged over about 0.1 eV, so beside a steep edge they take in its tail.", "The rest of the states lies in shells that aren't named, such as most elements' outer s, or in no orbital, as between the atoms. Most metals' empty p shells aren't projected on, so their neighbours' counts and shares take in part of that weight.", "These states are calculated without spin–orbit coupling, which would split Ir 5d."], "values": {"filled_shells": {"Rh 4d": {"electrons_per_atom": 8.4, "centre_eV": -2.94, "lower_mark_eV": -5.5, "upper_mark_eV": -1.1}, "Ir 5d": {"electrons_per_atom": 8.0, "centre_eV": -3.37, "lower_mark_eV": -5.8, "upper_mark_eV": -1.5}, "Ga 4s": {"electrons_per_atom": 1.1, "centre_eV": -6.69, "lower_mark_eV": -10.3, "upper_mark_eV": -2.1}, "Ga 4p": {"electrons_per_atom": 1.9, "centre_eV": -4.38, "lower_mark_eV": -9.1, "upper_mark_eV": -1.0}}, "states_at_the_fermi_level_per_eV_per_atom": 0.24, "mean_states_per_eV_per_atom_in_ranges_from_the_fermi_level": {"−1.5 to 0 eV": 0.37, "−0.3 to 0 eV": 0.28, "0 to 0.3 eV": 0.28, "0 to 1.5 eV": 0.31}, "shares_at_the_fermi_level_percent": {"Ga 4p": 46, "Ir 5d": 20, "Ga 4s": 16, "Rh 4d": 13, "the rest": 4}, "states_at_the_fermi_level_per_eV_per_atom_of_its_element": {"Rh 4d": 0.34, "Ir 5d": 0.26, "Ga 4s": 0.052, "Ga 4p": 0.15}}, "structure": {"cell": {"a": 8.627, "b": 10.034, "c": 4.4, "beta": 107.72}, "sites": [["Rh", "2a", 0, 0, 0], ["Ir", "4g", 0, 0.2813, 0], ["Ga", "4h", 0, 0.1485, 0.5], ["Ga", "4i", 0.4117, 0, 0.7046], ["Ga", "8j", 0.2393, 0.3638, 0.8306]], "relaxed_in": "r²SCAN", "starting_structure": "a calculated one from the Alexandria database"}, "ground_state": {"method": "r²SCAN", "program": "our DFT code", "energy_above_hull_meV_per_atom": 113, "magnetic_order": "none"}, "notes_on_the_results": {"notes": ["Within 1.5 eV of the Fermi level the density of states, per eV and atom and averaged over about 0.1 eV, is highest (0.51) at the lower end of that range. Within 1.5 eV of the Fermi level it is lowest (0.24) at the Fermi level."]}, "run_times": {"this_property": ["Our DFT code, r²SCAN single point with density of states (11 atoms, 324 k-points, 1,936-point k-mesh for the density of states): 23 s on 16 vCPUs (AMD EPYC)."]}}